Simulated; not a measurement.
{"formula": "LiMgN", "space_group": "Pnma", "property": "spin–orbit splittings at the band edges", "method": {"name": "r²SCAN with spin–orbit coupling", "program": "dft", "known_error": "In our tests on 11 semiconductors with no atom heavier than tellurium, r²SCAN's split-off energies were typically 5% under the measured ones (in Carrier and Wei, arXiv:cond-mat/0403409), while its gaps are usually too narrow, and its spin splittings have had only one test against measurement (Sakano et al., arXiv:1205.3005)."}, "notes": ["The bands, and so the gap, were made self-consistent with spin–orbit coupling, with no atom moved.", "The crystal has an inversion, which with time reversal keeps every level twofold, so no band's spins are split.", "The remaining notes are on the crystal's structure and ground state.", "The gap in r²SCAN is typically 20 to 30% too narrow, by our tests."], "values": {"r²SCAN_gap_without_the_coupling_eV": 2.96, "r²SCAN_gap_with_the_coupling_eV": 2.96, "valence_top_at": "Γ", "conduction_bottom_at": "Γ", "valence_spin_splitting_meV": 0, "valence_spin_splitting_coefficient_α_eV_Å": 0, "conduction_spin_splitting_meV": 0, "conduction_spin_splitting_coefficient_α_eV_Å": 0}, "measured": ["Measured on LiMgN (alloy, Fm-3m): band gap 3.3 eV.", "Measured on LiMgN (alloy, Fm-3m): band gap 3.2 eV (photoacoustic spectroscopy)."], "structure": {"cell": {"a": 7.13, "b": 3.482, "c": 4.983}, "sites": [["Li", "4c", 0.0968, 0.25, 0.0271], ["Mg", "4c", 0.1437, 0.25, 0.5198], ["N", "4c", 0.3796, 0.25, 0.7691]], "relaxed_in": "r²SCAN", "starting_structure": "a calculated one from the Materials Project"}, "ground_state": {"method": "r²SCAN", "program": "dft", "energy_above_hull_meV_per_atom": 0, "magnetic_order": "none"}, "notes_on_the_results": {"notes": ["Without the coupling, neither edge is a threefold level that lies clear of the other bands, so no split-off energy is given."]}, "run_times": {"this_property": ["r²SCAN+SOC single point with band energies (12 atoms, 80 k-points, with a search for the band edges over many further k-points): 5 s on 16 vCPUs (AMD EPYC)."]}}